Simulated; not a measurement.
{"formula": "K4ZrO4", "space_group": "P-1", "property": "refractive index and optical absorption", "method": {"name": "r²SCAN by independent particles, moved to HSE06's gap, without excitons, local fields, phonons or spin–orbit coupling", "program": "dft", "known_error": "In our tests on 54 crystals with direct gaps over 1.2 eV, it missed the refractive index measured below the gap by 3% on average, while Abbe numbers were about a quarter too high, and absorption near the edge was often only half the measured."}, "notes": ["The remaining notes are on the crystal's structure and ground state.", "The gap in r²SCAN is typically 20 to 30% too narrow, by our tests."], "values": {"refractive_index_at_long_wavelengths": 1.65, "electronic_permittivity": 2.73, "refractive_index_at_589_nm": 1.68, "refractive_index_at_589_nm_by_polarisation": {"at 22° from b": 1.67, "at 37° from c": 1.68, "at 30° from a": 1.69}, "birefringence_at_long_wavelengths": 0.013, "birefringence_at_589_nm": 0.013, "abbe_number": 38, "onset_of_direct_absorption_at_1_per_μm_eV": 4.85, "onset_above_band_gap_eV": 0.44, "onset_of_direct_absorption_at_10_per_μm_eV": 5.89, "direct_absorption_at_589_nm_per_μm": 0, "efficiency_of_an_ideal_solar_cell_0.5_μm_thick_by_direct_absorption_percent": 0.0}, "structure": {"cell": {"a": 6.554, "b": 6.543, "c": 9.803, "alpha": 71.9, "beta": 80.4, "gamma": 67.22}, "sites": [["K", "2i", 0.2264, 0.457, 0.1124], ["K", "2i", 0.2387, 0.2593, 0.5214], ["K", "2i", 0.2678, 0.9036, 0.3268], ["K", "2i", 0.2715, 0.0151, 0.9406], ["Zr", "2i", 0.2794, 0.655, 0.7442], ["O", "2i", 0.0354, 0.7929, 0.8741], ["O", "2i", 0.1479, 0.6548, 0.5774], ["O", "2i", 0.4598, 0.3434, 0.8573], ["O", "2i", 0.4672, 0.8458, 0.694]], "relaxed_in": "r²SCAN", "starting_structure": "a calculated one from the Materials Project"}, "ground_state": {"method": "r²SCAN", "program": "dft", "energy_above_hull_meV_per_atom": 0, "magnetic_order": "none"}, "notes_on_the_results": {"notes": ["Every transition is moved up by 0.93 eV, which makes the least direct gap 4.48 eV, as in HSE06. The band gap in HSE06 is 4.42 eV, and without phonons nothing is absorbed between the two.", "The transition across r²SCAN's least direct gap, at Γ, is weak: its Kane energy 2|p|²/m is 0.03 eV, as a mean over polarisations. The first transition at that point whose mean Kane energy is 1 eV or more lies 1.31 eV higher.", "Direct absorption that is under 1 per μm, but can still matter in a thick piece, begins at the least direct gap of 4.48 eV.", "Some polarisation reaches 1 per μm at 4.79 eV, and at 5.03 eV all of them do, a spread of 0.24 eV. The first polarisation lies at 31° from b and the last at 35° from c, 88° apart.", "Up to 11 eV, the mean ε₂, smoothed by 0.1 eV, has a peak of 4.4 at 8.0 eV.", "The onsets share the error of HSE06's gap. In our tests on crystals other than halides to which it gave 4 to 6 eV, HSE06 missed 14 measured band gaps by 0.4 eV on average, nearly always too narrow, and 28 edges of absorption by as much, either way."]}, "run_times": {"this_property": ["HSE06 single point with band energies (18 atoms, 18 k-points, bands at 6 k-points): 18 s on 16 vCPUs (AMD EPYC).", "r²SCAN single point with independent-particle optics (18 atoms, 60 k-points, 153 bands, k·p interpolation between the k-points): 22 s on 16 vCPUs (AMD EPYC).", "r²SCAN single point with independent-particle optics (18 atoms, 60 k-points, 1 k-point for the optics, 48 empty bands): 10 s on 16 vCPUs (AMD EPYC).", "Together these used 13 vCPU-minutes."]}}